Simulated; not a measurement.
{"formula": "NiCr2O4", "space_group": "I4_1/amd", "property": "dielectric response", "method": {"name": "r²SCAN+U (U = 2.4 eV on Ni and 1 eV on Cr) finite displacements for the vibrations and the Born charges, by forces and Berry phases, and HSE06 perturbation theory for the electronic permittivity, at 0 K, in its magnetic order and averaged over that order's domains", "program": "dft", "known_error": "In our tests of this method on magnetic insulators in which HSE06 gave a value, most of them with a U, the electronic permittivity was typically 5% from the measured one (12 crystals, whose mean errors reached 10%), and the static one typically 7% (15, many measured at room temperature, whose mean errors reached 21%)."}, "notes": ["Perturbation theory here doesn't take r²SCAN with spin, so the electronic permittivity is HSE06's, on the same structure.", "The indices and the reflectance, at normal incidence, hold well below the gap and above the vibrations, and the polarisability is by Clausius and Mossotti's relation. A single permittivity is a mean over directions, and the single index and the reflectance follow from the mean electronic permittivity. The principal indices are listed lowest first, and the birefringence is their spread.", "Tensors have x along a and y in the plane of a and b, and a Born tensor is that of the atom at its site's listed position, with a row for each direction of the field.", "The listed frequencies are harmonic, at Γ and transverse, with each degenerate set given once. Stability away from Γ wasn't calculated.", "The remaining notes are on the crystal's structure and ground state.", "In our tests on oxides, the gap in r²SCAN with a U missed measured ones by 0.5 eV on average, and was about as often too wide as too narrow.", "r²SCAN+U can choose the wrong magnetic order, or give one to a crystal that really has none."], "caution": "The crystal's structure or ground state is in some doubt; see the notes after the results.", "values": {"static_permittivity": 9.43, "electronic_permittivity": 4.69, "ionic_permittivity": 4.75, "refractive_index": 2.16, "principal_refractive_indices": [2.153, 2.171, 2.171], "birefringence": 0.017, "reflectance_below_the_gap": 0.135, "electronic_polarisability_Å3_per_formula_unit": 9.51, "static_permittivity_tensor": [[9.44, 0, 0], [0, 9.44, 0], [0, 0, 9.43]], "electronic_permittivity_tensor": [[4.71, 0, 0], [0, 4.71, 0], [0, 0, 4.64]], "born_charges_e": [{"site": "Ni", "mean": 2.23, "tensor": [[2.25, 0, 0], [0, 2.25, 0], [0, 0, 2.18]]}, {"site": "Cr", "mean": 3.04, "tensor": [[2.47, 0, 0], [0, 3.67, -0.72], [0, -0.8, 2.97]]}, {"site": "O", "mean": -2.08, "tensor": [[-2.15, 0, 0], [0, -2.04, 0.02], [0, 0, -2.03]]}], "infrared_active_frequencies_cm-1": [190, 204, 208, 369, 374, 458, 469, 484, 594, 604], "permittivity_that_each_adds": [0.25, 0.31, 0.0, 0.06, 0.17, 0.22, 1.95, 0.97, 0.62, 0.21], "other_optical_frequencies_cm-1": [183, 199, 204, 313, 313, 428, 437, 443, 447, 454, 461, 467, 488, 504, 518, 581, 605, 647, 682], "highest_polar_longitudinal_frequency_cm-1": 711}, "structure": {"origin_choice": 2, "cell": {"a": 5.96, "c": 8.137}, "sites": [["Ni", "4a", 0, 0.75, 0.125], ["Cr", "8d", 0, 0, 0.5], ["O", "16h", 0, 0.0276, 0.2561]], "relaxed_in": "r²SCAN+U (U = 2.4 eV on Ni and 1 eV on Cr)", "starting_structure": "a measured one from the Crystallography Open Database"}, "ground_state": {"method": "r²SCAN+U", "program": "dft", "energy_above_hull_meV_per_atom": 23, "magnetic_order": "ferrimagnetic", "kind_of_order_is_decided_in_this_method": false}, "notes_on_the_results": {"notes": ["Of the 4.75 that the ions add to the mean permittivity, 1.95 comes from the vibration at 469 cm⁻¹ (kinetic energy 65% O and 34% Cr), 0.97 from that at 484 cm⁻¹ (67% O and 33% Cr) and 0.62 from that at 594 cm⁻¹ (75% O and 23% Cr). The lowest vibration that adds 0.1 or more is at 190 cm⁻¹ (59% Ni, 27% Cr and 14% O), and adds 0.25. The polar vibrations' mean frequency, weighted by what each adds and taken over inverse squares, is 383 cm⁻¹.", "The lowest optical vibration's kinetic energy is 95% Ni, and the highest one's 100% O.", "The structure's symmetry forbids piezoelectricity.", "For comparison, the crystal was relaxed again and calculated wholly in PBEsol, with a U of 2.8 eV on Cr and 6.2 eV on Ni. Its volume there is 0.4% smaller. That gives a mean electronic permittivity of 5.59 and a static one of 10.1, with the lowest vibration at 178 cm⁻¹. That relaxation, and any run in PBEsol with phonons or Berry phases, count in this record's times, but not in its values.", "The remaining notes are on the crystal's structure and ground state.", "The magnetic order is undecided, since the states that were compared may fill their orbitals differently.", "In rougher runs, whose k-points may differ, another magnetic order has nearly the lowest one's energy, and a gap in r²SCAN+U that is about 0.4 eV wider.", "In its magnetic order, a distortion strains the crystal by up to 1.9% and shifts atoms by up to 0.07 Å, which is averaged out in the structure that is given."]}, "run_times": {"this_property": ["r²SCAN+U finite-difference Γ-point phonons with their ground state (14 atoms, 5×5×5 k-mesh, spin-polarised): 18 min on 16 vCPUs (AMD EPYC).", "r²SCAN+U single point with Berry-phase polarisation, 9 runs (14 atoms, 5×5×5 k-mesh, spin-polarised): 1.9 to 3.8 min each on 4 vCPUs (AMD EPYC), summing to 30 min.", "r²SCAN+U single point with Berry-phase polarisation, 17 runs (14 atoms, 5×5×5 k-mesh, spin-polarised): 50 s to 1.7 min each on 16 vCPUs (AMD EPYC), summing to 25 min.", "HSE06 single point (14 atoms, 3×3×3 k-mesh, spin-polarised): 28 s on 16 vCPUs (AMD EPYC).", "HSE06 DFPT permittivity and Born charges with their ground state (14 atoms, 3×3×3 k-mesh, spin-polarised): 16 min on 16 vCPUs (AMD EPYC).", "PBEsol+U single point (14 atoms, 4×4×4 k-mesh, spin-polarised): 17 s on 4 vCPUs (AMD EPYC).", "PBEsol+U single point (14 atoms, 288 k-points, spin-polarised): 20 s on 16 vCPUs (AMD EPYC).", "PBEsol+U relaxation (14 atoms, 4×4×4 k-mesh, spin-polarised, 8 steps): 20 s on 16 vCPUs (AMD EPYC).", "PBEsol+U single point with band energies, 3 runs (14 atoms, 288 k-points, spin-polarised): from 16 s (bands at 49 k-points) to 18 s (bands at 134 k-points) on 16 vCPUs (AMD EPYC), summing to 50 s.", "PBEsol+U DFPT Γ-point phonons, permittivity and Born charges with their ground state (14 atoms, 5×5×5 k-mesh, spin-polarised): 18 min on 16 vCPUs (AMD EPYC).", "Together these used 23 vCPU-hours."]}}